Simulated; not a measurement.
{"formula": "Ba2Cu2PuS5", "space_group": "C2/m", "property": "refractive index and optical absorption", "method": {"name": "r²SCAN by independent particles, moved to HSE06's gap, without excitons, local fields, phonons or spin–orbit coupling", "program": "dft", "known_error": "We have no test on magnets, and in our tests on 54 other crystals with direct gaps over 1.2 eV, it missed the refractive index measured below the gap by 3% on average."}, "notes": ["Spin–orbit coupling, which is left out, splits a partly filled f shell, and may change the gap and this spectrum markedly.", "The onsets share the error of HSE06's gap. We have no test on such magnets, and in our tests on four magnetic dioxides of actinides HSE06 missed the measured gap by 0.3 eV on average.", "The remaining notes are on the crystal's structure and ground state.", "A partly filled 5f shell has several states in r²SCAN, and a calculation can end in one that is up to 0.1 eV per atom above the lowest, with another gap and another ranking of the magnetic orders.", "r²SCAN puts the filled 5f levels of plutonium too high and the empty ones too low, so the real gap may be much wider than r²SCAN's.", "r²SCAN can choose the wrong magnetic order, or give one to a crystal that really has none."], "caution": "Some of these results are doubtful; see the notes after them.", "structure": {"cell": {"a": 13.699, "b": 4.055, "c": 9.322, "beta": 115.87}, "sites": [["Ba", "4i", 0.1776, 0, 0.6987], ["Cu", "4i", 0.4488, 0, 0.7052], ["Pu", "2a", 0, 0, 0], ["S", "2d", 0, 0.5, 0.5], ["S", "4i", 0.1438, 0, 0.308], ["S", "4i", 0.3883, 0, 0.0656]], "relaxed_in": "r²SCAN", "starting_structure": "a guess, made by putting other elements into another crystal's structure, and relaxing or resizing it with learned potentials"}, "values": {"refractive_index_at_long_wavelengths": 2.74, "electronic_permittivity": 7.52, "refractive_index_at_589_nm": 2.68, "refractive_index_at_589_nm_by_polarisation": {"along c": 2.59, "perpendicular to the bc plane": 2.67, "along b": 2.84}, "birefringence_at_long_wavelengths": 0.422, "birefringence_at_589_nm": 0.247, "abbe_number": null, "onset_of_direct_absorption_at_1_per_μm_eV": 1.28, "onset_above_band_gap_eV": 0.51, "onset_of_direct_absorption_at_10_per_μm_eV": 1.47, "direct_absorption_at_589_nm_per_μm": 16, "efficiency_of_an_ideal_solar_cell_0.5_μm_thick_by_direct_absorption_percent": 16.2}, "ground_state": {"method": "r²SCAN", "program": "dft", "energy_above_hull_meV_per_atom": 0, "magnetic_order": "antiferromagnetic"}, "notes_on_the_results": {"notes": ["Every transition is moved up by 0.74 eV, which makes the least direct gap 1.13 eV, as in HSE06. The band gap in HSE06 is 0.77 eV, and without phonons nothing is absorbed between the two.", "The transition across r²SCAN's least direct gap is forbidden or nearly so: its Kane energy 2|p|²/m is under 0.01 eV. The first transition at that point whose mean Kane energy is 1 eV or more lies 2.66 eV higher.", "The polarisations' onsets lie close together: their spread, from where one reaches 1 per μm to where all do, is 0.04 eV.", "Up to 8 eV, the mean ε₂, smoothed by 0.1 eV, has peaks of 4.5 at 1.8 eV, 6.0 at 4.4 eV and 6.8 at 5.6 eV.", "Light of 589 nm lies above the direct gap, so the index there is the real part of a complex one, which we haven't tested and which can change fast with the wavelength. The mean index doesn't rise from 656 nm to 486, where it is 2.47 and 2.47, so it has no Abbe number.", "Sunlight (AM1.5G) offers 56.2 mA/cm² above the band gap of 0.77 eV, of which a film 500 nm thick on a mirror, with no reflection at its front, absorbs 36.7 by direct transitions. With only the radiative loss of a perfect absorber with that gap, a film's efficiency would be 16.2%. With so indirect a gap a real film also absorbs with a phonon's help, as silicon does, and could be far more efficient. That is as uncertain as the absorption near the edge.", "The shift exceeds the gap that it corrects, so the strength of the absorption near the edge is uncertain. Where that absorption is strong, the index is uncertain too, even at long wavelengths. In a magnet one shift for all transitions is crude, and those within an ion's own shell, which colour many such crystals, are missing. With Pu, spin–orbit coupling could lower the edge by anything from almost nothing to about 1.2 eV, and no value from this spectrum is corrected for that. If p, d or f levels of Pu form a band edge, spin–orbit coupling mixes them, which can brighten a weak or forbidden transition, though not one that parity forbids. r²SCAN misplaces the f levels of Pu, so the transitions from or to them are unreliable.", "The remaining notes are on the crystal's structure and ground state.", "The ground state's moments on plutonium are the spins alone, without the orbital moments that spin–orbit coupling brings. The real moments on plutonium, and their order, may be quite different, or they may vanish."]}, "run_times": {"this_property": ["HSE06 single point with band energies (20 atoms, 25 k-points, bands at 8 k-points, spin-polarised): 29 min on 16 vCPUs (AMD EPYC).", "HSE06 single point with band energies (20 atoms, 25 k-points, bands at 8 k-points, spin-polarised): 22 min on 32 vCPUs (Intel Xeon).", "PBEsol+U single point, 2 runs (20 atoms, 10 k-points, spin-polarised): 28 to 97 s each on 4 vCPUs (Intel Xeon).", "PBEsol+U search for the lowest filling of the orbitals (20 atoms, 10 k-points, spin-polarised, light settings): 4.8 min on 4 vCPUs (Intel Xeon).", "r²SCAN single point with independent-particle optics, 2 runs (20 atoms, 90 k-points, spin-polarised): 3.5 min (1 k-point for the optics, 69 empty bands) and 58 min (131 empty bands, k·p interpolation between the k-points) on 16 vCPUs (Intel Xeon).", "Together these used 36 vCPU-hours."]}}